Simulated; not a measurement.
{"formula": "PbSe", "space_group": "Cmcm", "property": "Seebeck coefficient against doping and temperature", "of": {"carriers": "holes"}, "method": {"name": "Boltzmann equation at a constant relaxation time, on HSE06's bands with spin–orbit coupling, as our own script fitted them to its levels and r²SCAN's", "program": "The DFT code and BoltzTraP2 26.3.1", "known_error": "In our tests on 16 doped crystals with gaps under 1 eV in r²SCAN, it missed 66 measured coefficients by 20 μV/K in the median, and nine in ten by under 70."}, "notes": ["BoltzTraP2 interpolated the bands from 565 k-points that symmetry leaves distinct, and misses further points near the edges by about 1 meV.", "Each mass is that of one parabolic band with as many holes and the same conductivity or Seebeck coefficient. Those are of the holes alone, and count the undoped crystal's own among them.", "The values without an axis are for grains of all orientations side by side.", "While one sign of carrier conducts, the coefficient depends on how the relaxation time changes with energy, and not on its length. The second set of values has scattering in proportion to the density of states, which in doped crystals missed measurements by more, nearly always falling short, and sometimes had the wrong sign.", "Doping only moves the Fermi level in the static crystal's bands, which is crude at 10²¹ per cm³. Phonon drag and polarons are left out, and whether the crystal can be so doped or so heated isn't calculated.", "The remaining notes are on the crystal's structure and ground state.", "A real form can lie above another if it is made at high pressure or temperature. DFT can also misrank two forms, as r²SCAN puts rutile above anatase, and hcp Co above bcc.", "Without spin–orbit coupling, the gap in r²SCAN+rVV10 of a compound of Pb, Bi or Po can be far wider than the real one, as it is in PbTe and Bi₂Te₃.", "With spin–orbit coupling a gap in r²SCAN+rVV10 is usually too narrow, so it needn't be nearer the real one than the gap without."], "caution": "Some of these results are doubtful; see the notes after them.", "structure": {"cell": {"a": 4.276, "b": 11.998, "c": 4.431}, "sites": [["Pb", "4c", 0, 0.1284, 0.25], ["Se", "4c", 0, 0.3624, 0.25]], "relaxed_in": "r²SCAN+rVV10", "starting_structure": "a calculated one from the Materials Project"}, "values": {"net_doping_per_cm3": [1e+18, 1e+19, 1e+20, 1e+21], "seebeck_coefficient_microvolt_per_K": {"300 K": [457, 270, 119, 41], "600 K": [574, 377, 195, 81], "900 K": [492, 446, 259, 118]}, "seebeck_coefficient_with_scattering_by_density_of_states_microvolt_per_K": {"300 K": [347, 167, 63, -25], "600 K": [477, 284, 119, -10], "900 K": [405, 351, 168, 18]}, "seebeck_coefficient_by_axis_microvolt_per_K": {"a": {"300 K": [462, 275, 121, 38], "600 K": [575, 379, 194, 73], "900 K": [576, 445, 255, 111]}, "b": {"300 K": [459, 274, 124, 63], "600 K": [588, 393, 214, 110], "900 K": [-202, 453, 289, 148]}, "c": {"300 K": [452, 265, 116, 43], "600 K": [570, 375, 194, 86], "900 K": [516, 447, 260, 123]}}, "conductivity_over_relaxation_time_1e18_per_ohm_m_s": {"300 K": [0.15, 1.5, 13, 78], "600 K": [0.13, 1.2, 12, 73], "900 K": [0.13, 1.0, 9.4, 66]}, "conductivity_over_relaxation_time_by_axis_1e18_per_ohm_m_s": {"a": {"300 K": [0.23, 2.3, 21, 120], "600 K": [0.2, 1.9, 18, 110], "900 K": [0.18, 1.6, 15, 99]}, "b": {"300 K": [0.014, 0.13, 1.2, 9.9], "600 K": [0.012, 0.12, 1.1, 9.7], "900 K": [0.028, 0.11, 1.0, 9.0]}, "c": {"300 K": [0.21, 2.0, 18, 100], "600 K": [0.17, 1.7, 15, 98], "900 K": [0.16, 1.3, 12, 89]}}, "undoped_seebeck_coefficient_microvolt_per_K": {"600 K": 88, "900 K": 27}, "undoped_seebeck_coefficient_with_scattering_by_density_of_states_microvolt_per_K": {"600 K": 14, "900 K": -1}, "undoped_seebeck_coefficient_by_axis_microvolt_per_K": {"a": {"600 K": 465, "900 K": 355}, "b": {"600 K": -822, "900 K": -647}, "c": {"600 K": 106, "900 K": 104}}, "undoped_conductivity_over_relaxation_time_1e18_per_ohm_m_s": {"600 K": 0.0021, "900 K": 0.075}, "undoped_conductivity_over_relaxation_time_by_axis_1e18_per_ohm_m_s": {"a": {"600 K": 0.0025, "900 K": 0.082}, "b": {"600 K": 0.0011, "900 K": 0.05}, "c": {"600 K": 0.0028, "900 K": 0.092}}, "undoped_carriers_of_each_sign_per_cm3": {"600 K": 9200000000000000.0, "900 K": 3.9e+17}, "fermi_level_below_the_valence_band_top_eV": {"300 K": [-0.06, 0.0, 0.1, 0.31], "600 K": [-0.2, -0.08, 0.06, 0.28], "900 K": [-0.36, -0.19, 0.0, 0.25]}, "conductivity_mass_in_electron_masses": {"300 K": [0.19, 0.19, 0.21, 0.36], "600 K": [0.23, 0.23, 0.24, 0.38], "900 K": [0.28, 0.28, 0.3, 0.43]}, "seebeck_mass_in_electron_masses": {"300 K": [0.75, 0.8, 0.96, 1.4], "600 K": [0.93, 0.94, 0.99, 1.4], "900 K": [1.1, 1.1, 1.1, 1.5]}, "highest_power_factor_over_relaxation_time_1e10_W_per_m_K2_s": {"300 K": 19, "600 K": 48, "900 K": 92}, "doping_at_that_power_factor_per_cm3": {"300 K": 9e+19, "600 K": 1e+21, "900 K": 1e+21}, "seebeck_coefficient_at_that_power_factor_microvolt_per_K": {"300 K": 128, "600 K": 81, "900 K": 118}, "with_a_coefficient_of_at_least_100_microvolt_per_K": {"highest_power_factor_over_relaxation_time_1e10_W_per_m_K2_s": {"600 K": 47}, "doping_at_that_power_factor_per_cm3": {"600 K": 2e+20}, "seebeck_coefficient_at_that_power_factor_microvolt_per_K": {"600 K": 145}}, "gap_of_these_bands_eV": 0.88}, "ground_state": {"method": "r²SCAN+rVV10", "program": "dft", "energy_above_hull_meV_per_atom": 35, "magnetic_order": "none"}, "notes_on_the_results": {"notes": ["The bands are r²SCAN's, corrected by a fit to HSE06's own levels at 54 k-points. Near the edges the fit misses a point that is left out of it by about 3 meV, on average.", "The bands have a gap of 0.88 eV, against a gap of 0.73 eV in r²SCAN with spin–orbit coupling.", "Within 0.3 eV of their top, the valence bands have maxima at a point near k = (0, 1, 0.38) (2 valleys), at a point near k = (0.41, 0.01, 0) (2 valleys, 0.04 eV lower) and at a point near k = (0.22, 0.99, 0.29) (4 valleys, 0.30 eV lower). Here k is in the reciprocal axes of the conventional cell. Valleys with a barrier of under 15 meV between them count as one.", "The undoped crystal's own electrons and holes change the coefficient by 10 μV/K or more up to 10¹⁸ per cm³ at 900 K, and the second set's often at heavier doping and lower temperature too. Those values hang on the gap, and on giving electrons and holes the same relaxation time.", "The undoped values hang on the gap, and the coefficient above all on the assumption that electrons and holes have the same relaxation time. At 900 K the two sets disagree even in its sign, so the bands alone don't settle it. At 600 K they hold only for a perfect crystal, since a real one's defects can outnumber so few carriers. At 300 K the gap is too wide for the sums to give them.", "The highest power factor is sought among the dopings of 10¹⁷ to 10²¹ per cm³ that give the coefficient the carriers' own sign, and leave the Fermi level within 0.5 eV of the gap. At 600 and 900 K it is still rising at one of those limits. At 600 K its coefficient is under 100 μV/K in size, so the carriers' own conduction of heat would leave a poor thermoelectric.", "The remaining notes are on the crystal's structure and ground state.", "The crystal lies 35 meV per atom above another structure of this formula, a measured one (COD 9011360) in space group Fm-3m."]}, "run_times": {"this_property": ["r²SCAN single point, 2 runs (4 atoms): 4 s (72 k-points) and 9 s (420 k-points) on 4 vCPUs (Intel Xeon 6975P-C).", "r²SCAN single point with band energies, 2 runs (4 atoms, 72 k-points): 5 s (bands at 40 k-points) and 11 s (bands at 104 k-points) on 4 vCPUs (Intel Xeon 6975P-C).", "r²SCAN+SOC single point with band energies, 5 runs (4 atoms, 72 k-points): from 5 s (bands at 80 k-points) to 11 s (bands at 136 k-points) on 16 vCPUs (AMD EPYC), summing to 41 s.", "r²SCAN+SOC single point with band energies (4 atoms, 72 k-points, bands at 18 k-points): 12 s on 4 vCPUs (Intel Xeon 6975P-C).", "Gaussian-process model of a hybrid's correction to the bands, 3 runs: 1 to 2 s each on 4 vCPUs (Intel Xeon), summing to 4 s.", "HSE06+SOC single point with band energies, 2 runs (4 atoms, 75 k-points, light settings): 48 s (bands at 20 k-points) and 62 s (bands at 16 k-points) on 16 vCPUs.", "BoltzTraP2, band interpolation and Boltzmann transport (4 atoms, 5 bands, 565 irreducible k-points): 6 s on 4 vCPUs (Intel Xeon).", "BoltzTraP2, band interpolation and search for valleys (4 atoms, 5 bands, 565 irreducible k-points): 5 s on 4 vCPUs (Intel Xeon).", "Together these used 44 vCPU-minutes."]}}